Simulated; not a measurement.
{"formula": "NiAl3", "space_group": "Cmcm", "property": "relaxed structure and formation energy", "method": {"name": "r²SCAN", "program": "dft", "known_error": "On alloys and other crystals with few anions or none in our tests, it missed measured formation enthalpies by 0.05 eV per atom and volumes by 1.5% on average. Its competing phases and elements may have used any of our builds. Put on one zero, their energies agreed within 0.13 meV per atom in nine of ten, but about one magnetic run in fifty ended in another state."}, "notes": ["The hull is built from a list of measured and predicted phases of these elements, in the same method. Most of those were relaxed by a learned potential and then loosely by DFT, which in a few left the potential's cell as it was.", "In our tests the cohesive energies of 22 transition metals missed by 0.4 eV per atom on average, and a compound carries its elements' errors in proportion.", "The states at the Fermi level are averaged over about 0.1 eV.", "A label such as Al1 counts that element's sites, in the structure's order.", "The formation energy is relative to ferromagnetic fcc Ni and fcc Al."], "values": {"formation_energy_eV_per_atom": -0.365, "energy_above_hull_meV_per_atom": 47, "cohesive_energy_eV_per_atom": 4.22, "band_gap_eV": 0.0, "states_at_fermi_level_per_eV_per_atom": 0.29, "unenhanced_sommerfeld_coefficient_mJ_per_K2_per_mol_of_atoms": 0.69, "density_g_per_cm3": 4.02, "volume_Å3_per_atom": 14.43, "magnetic_order": "none", "dimensions_of_bonding": 3, "is_polar": false, "nearest_neighbours_Å": {"Ni–Al": 2.44}, "neighbours": {"Ni": "9 Al at 2.44 to 2.56 Å", "Al1": "3 Ni (1 at 2.48 and 2 at 2.56 Å) and 10 Al (2 at 2.91, 4 at 2.92 and 4 at 2.99 Å)", "Al2": "3 Ni (2 at 2.44 and 1 at 2.49 Å) and 9 Al at 2.62 to 2.99 Å"}, "shortest_distances_of_other_pairs_Å": {"Ni–Ni": 3.64}, "lowest_mixture_of_other_formulas": [{"formula": "Ni2Al3", "space_group": "P-3m1", "share_of_atoms": 0.625, "formation_energy_eV_per_atom": -0.64, "structure_is_from": "the Materials Project"}, {"formula": "Al", "share_of_atoms": 0.375}], "energy_above_that_mixture_meV_per_atom": 34}, "measured": ["Measured on NiAl3 (Pnma): band gap 0 eV (metallic, no gap).", "Measured on Al3Ni (ε, Pnma): density 3.95 g/cm³.", "Measured on NiAl3 (Pnma): density 3.957 g/cm³ (X-ray).", "Measured on Al3Ni (Pnma): formation enthalpy -150.6 kJ/mol, or -0.3902 eV/atom.", "Measured on NiAl3 (Pnma): formation enthalpy -150.62 kJ/mol (298 K).", "Measured on NiAl3 (orthorhombic, Pnma): formation enthalpy -36 kcal/mol (298 K)."], "structure": {"cell": {"a": 3.638, "b": 8.557, "c": 7.417}, "sites": [["Ni", "4c", 0, 0.229, 0.25], ["Al", "4c", 0, 0.9395, 0.25], ["Al", "8f", 0, 0.3543, 0.5537]], "relaxed_in": "r²SCAN", "before_relaxation": {"source": "a calculated one from the Alexandria database", "space_group": "Cmcm", "cell": {"a": 3.693, "b": 8.674, "c": 7.4}, "sites": [["Ni", "4c", 0, 0.2269, 0.25], ["Al", "4c", 0, 0.9385, 0.25], ["Al", "8f", 0, 0.3549, 0.5527]]}}, "notes_on_the_results": {"notes": ["DFT reaches this structure both by itself and after a learned potential has taken the relaxation's first steps. No distortion of lower symmetry was looked for, except any that an order of spins or orbitals brings, so the crystal may be unstable against one.", "The crystal lies 47 meV per atom above another structure of this formula, one from the Materials Project in space group Pnma. That structure has a formation energy of −0.412 eV per atom and 14.3 Å³ per atom, and is listed with 16 atoms in its primitive cell. On its own mesh of k-points, that structure's gap is zero in r²SCAN. The Materials Project or the COD lists a sample in that space group.", "No lower state came from starting with parallel spins."]}, "run_times": {"relaxation_and_ground_state": ["The learned potential PET-OMat, first guess at the structure, which DFT may not use (8 atoms): 7 s on 4 vCPUs (AMD EPYC).", "r²SCAN single point, 6 runs (8 atoms): from 5 s (288 k-points, light settings) to 15 s (80 k-points, spin-polarised) on 4 vCPUs, summing to 61 s.", "r²SCAN relaxation, 3 runs (8 atoms): from 5 s (800 k-points, 4 steps) to 17 s (384 k-points, 11 steps) on 16 vCPUs, summing to 28 s.", "r²SCAN relaxation (8 atoms, 144 k-points, 6 steps): 21 s on 4 vCPUs (Intel Xeon).", "r²SCAN single point with band energies (8 atoms, 432 k-points, bands at 333 k-points): 14 s on 16 vCPUs (AMD EPYC).", "Together these used 17 vCPU-minutes."]}}